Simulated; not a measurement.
{"material": "amorphous Al₀.₇Ga₀.₃O₁.₅ on monolayer WSe₂", "family": "amorphous insulators on monolayer channels", "design": {"channel": "WSe2", "host": "Al", "guest": "Ga", "share": 0.3, "nitrogen": 0}, "what": "one cell of amorphous Al₀.₇Ga₀.₃O₁.₅", "formula": "Al35Ga15O75", "method": "Quenched from the melt with the learned potential PET-MAD, which also gave the vibrations, and relaxed with its cell in r²SCAN (our DFT code). The gap with vibrations is from one snapshot, so its difference from the gap at rest is noisy. A gap is at Γ. It passes over one filled level for every 20 anions, and up to as many empty ones that are spread over fewer than ten atoms. Our DFT code is version 0.2.0, and VASP is version 6.6.1, in our patched build r10. PET-MAD gives forces in two ways, as the gradient of its energy and by a quicker direct prediction, which needn't agree with it. This cell was quenched with the gradient, and the glasses in the method's own check against measurements with the direct forces. The optical permittivity is from r²SCAN in VASP.", "check_against_measurements": {"summary": "This method failed its check, against 20 barriers for holes by photoemission on MoS₂ and WS₂ of one or more layers. A change of insulator was 1.31 eV off (root mean square), where 0.5 was allowed and predicting no change gives 1.28. The values were 1.0 eV off, and the worst, one each of TiO₂ and ZnO, 2.5 eV. Three changes of channel on silica were 0.95 eV off, against 0.57. Six conduction edges by internal photoemission were from 0.4 eV too low to 1.4 eV too high. These figures are from before hydrogen was tethered to the anions in the melt. The channel's gap, which the barrier for electrons subtracts, is unchecked, as are the density, the permittivity and the bonds.", "properties": {}}, "caveats": ["By our own rule, a cell is partly crystallised if its cations' strongest Bragg peak is over half a perfect crystal's. Glassy ones have 0.15 to 0.4 of it, and some lie between.", "The hybrid's gaps of these glasses can miss those of real films by about 2 eV either way. Silica's is 9.9 eV against a measured 8.9 (Afanas'ev and Stesmans, 2000)."], "quench_ps": 14.4, "partly_crystallised": false, "density_g_cm3": 3.594, "optical_permittivity_zz": 2.854, "gap_ev": {"r2scan": 3.679, "hse06": 4.815, "dielectric_dependent_pbe0": 6.578, "dielectric_dependent_pbe0_with_vibrations": 6.339}, "cations": {"Al": {"anions_around": 4.514, "median_bond_angstrom": 1.806}, "Ga": {"anions_around": 4.4, "median_bond_angstrom": 1.879}}, "largest_force_left_ev_angstrom": 0.036, "structure_from_learned_potential": {"lattice_angstrom": [[11.382, 0.0, 0.0], [0.0, 11.382, 0.0], [0.0, 0.0, 11.382]], "sites_fractional": [["O", 0.508, 0.1556, 0.1482], ["O", 0.8254, 0.9975, 0.4291], ["O", 0.8463, 0.4401, 0.068], ["O", 0.5282, 0.3122, 0.3551], ["Al", 0.4179, 0.1776, 0.6504], ["O", 0.9904, 0.2019, 0.4318], ["Al", 0.3132, 0.2862, 0.9016], ["O", 0.4055, 0.0313, 0.5983], ["Al", 0.0391, 0.6242, 0.8089], ["O", 0.2703, 0.6009, 0.1433], ["O", 0.1779, 0.0364, 0.4131], ["O", 0.1682, 0.0515, 0.6364], ["Al", 0.6162, 0.7861, 0.522], ["O", 0.0198, 0.0253, 0.2342], ["Al", 0.977, 0.451, 0.1517], ["O", 0.1226, 0.2583, 0.6475], ["Al", 0.5313, 0.5285, 0.8711], ["Al", 0.0438, 0.1384, 0.9644], ["Al", 0.3927, 0.5134, 0.1998], ["Al", 0.2578, 0.0877, 0.2928], ["Ga", 0.3733, 0.874, 0.1316], ["Ga", 0.9942, 0.1931, 0.2403], ["Ga", 0.1093, 0.146, 0.523], ["Al", 0.4676, 0.7474, 0.3363], ["O", 0.8955, 0.8155, 0.2191], ["Al", 0.6897, 0.4555, 0.1261], ["Ga", 0.815, 0.4487, 0.9049], ["O", 0.8798, 0.9433, 0.8647], ["Al", 0.2442, 0.666, 0.288], ["O", 0.1993, 0.834, 0.5876], ["O", 0.6078, 0.0908, 0.3937], ["Al", 0.5066, 0.3043, 0.0562], ["O", 0.973, 0.6059, 0.1712], ["O", 0.7889, 0.0667, 0.6658], ["Ga", 0.8552, 0.62, 0.5275], ["O", 0.4799, 0.3875, 0.9098], ["Al", 0.283, 0.9448, 0.6696], ["Al", 0.1629, 0.6843, 0.0533], ["O", 0.7709, 0.7776, 0.5564], ["O", 0.5668, 0.1923, 0.6929], ["O", 0.5552, 0.6909, 0.635], ["O", 0.2487, 0.467, 0.5187], ["Al", 0.5529, 0.0712, 0.0182], ["Al", 0.9151, 0.0328, 0.7421], ["O", 0.4905, 0.7906, 0.1893], ["O", 0.9939, 0.6758, 0.5864], ["O", 0.7591, 0.309, 0.854], ["O", 0.9672, 0.4652, 0.5102], ["O", 0.1714, 0.204, 0.2352], ["O", 0.0509, 0.7833, 0.7858], ["O", 0.1582, 0.6052, 0.9174], ["Al", 0.4764, 0.7269, 0.7647], ["Ga", 0.7603, 0.1443, 0.3931], ["O", 0.5561, 0.6967, 0.8964], ["O", 0.9508, 0.9311, 0.6282], ["O", 0.6681, 0.5274, 0.9674], ["O", 0.6175, 0.7017, 0.3826], ["O", 0.9073, 0.5567, 0.8365], ["O", 0.8208, 0.1566, 0.2455], ["Ga", 0.635, 0.0453, 0.7141], ["O", 0.8655, 0.6479, 0.3685], ["Ga", 0.1052, 0.5529, 0.5287], ["Al", 0.5131, 0.172, 0.2991], ["Ga", 0.3324, 0.9068, 0.9022], ["O", 0.6286, 0.9458, 0.5801], ["Ga", 0.9252, 0.933, 0.3234], ["O", 0.5177, 0.4598, 0.1291], ["O", 0.3186, 0.3961, 0.2756], ["Al", 0.2533, 0.5493, 0.8093], ["O", 0.9562, 0.3562, 0.275], ["O", 0.7123, 0.0532, 0.0427], ["O", 0.2273, 0.9854, 0.8166], ["O", 0.0067, 0.7518, 0.0066], ["O", 0.7262, 0.5236, 0.5297], ["O", 0.3299, 0.1901, 0.7732], ["O", 0.2677, 0.3987, 0.8], ["Ga", 0.1866, 0.8745, 0.4296], ["O", 0.1289, 0.7671, 0.1948], ["Al", 0.0008, 0.7015, 0.3012], ["Al", 0.7469, 0.9368, 0.9419], ["Al", 0.7999, 0.9318, 0.568], ["Al", 0.5958, 0.5394, 0.6098], ["O", 0.3979, 0.0869, 0.3578], ["O", 0.767, 0.7936, 0.9978], ["O", 0.5994, 0.4687, 0.7437], ["Al", 0.9215, 0.3459, 0.4275], ["Al", 0.2273, 0.3303, 0.1628], ["O", 0.1115, 0.4043, 0.1022], ["Al", 0.4973, 0.0026, 0.4707], ["O", 0.5299, 0.1921, 0.9311], ["O", 0.1232, 0.6218, 0.3745], ["Al", 0.8801, 0.7196, 0.0994], ["O", 0.2995, 0.8023, 0.3421], ["O", 0.3971, 0.5974, 0.7989], ["O", 0.2624, 0.9832, 0.1792], ["Al", 0.1713, 0.1399, 0.7701], ["Ga", 0.1131, 0.9249, 0.1445], ["O", 0.3407, 0.3055, 0.0565], ["Al", 0.6611, 0.6819, 0.0084], ["O", 0.4438, 0.96, 0.0074], ["O", 0.9394, 0.1923, 0.0637], ["Ga", 0.6031, 0.3009, 0.8199], ["O", 0.1757, 0.2053, 0.9228], ["O", 0.2676, 0.8071, 0.015], ["Ga", 0.2425, 0.3615, 0.6412], ["O", 0.3876, 0.8487, 0.7574], ["Al", 0.7818, 0.1888, 0.0971], ["O", 0.0686, 0.9825, 0.9997], ["O", 0.4874, 0.8519, 0.4507], ["O", 0.6709, 0.3009, 0.094], ["Al", 0.6463, 0.4033, 0.4158], ["O", 0.7683, 0.2988, 0.4468], ["O", 0.1437, 0.5683, 0.7002], ["Al", 0.7271, 0.6281, 0.3042], ["Al", 0.0107, 0.8686, 0.9086], ["O", 0.6993, 0.4759, 0.2872], ["O", 0.7298, 0.6446, 0.1467], ["O", 0.0302, 0.8335, 0.4032], ["Ga", 0.3862, 0.3967, 0.4323], ["O", 0.3613, 0.2797, 0.5521], ["O", 0.6271, 0.9665, 0.851], ["O", 0.5201, 0.467, 0.4986], ["O", 0.3946, 0.6067, 0.3254], ["O", 0.0136, 0.1211, 0.8109], ["Al", 0.0484, 0.8115, 0.6317]]}, "structure_after_r2scan": {"lattice_angstrom": [[11.159, 0.294, 0.095], [0.294, 11.547, -0.213], [0.095, -0.213, 11.453]], "sites_fractional": [["O", 0.5099, 0.1623, 0.1484], ["O", 0.8368, 0.0035, 0.4349], ["O", 0.8433, 0.4434, 0.0663], ["O", 0.5298, 0.3162, 0.3592], ["Al", 0.4119, 0.1817, 0.6551], ["O", 0.9954, 0.2065, 0.4278], ["Al", 0.2971, 0.2748, 0.9051], ["O", 0.4031, 0.037, 0.5953], ["Al", 0.0386, 0.6117, 0.8134], ["O", 0.2645, 0.5884, 0.1408], ["O", 0.1818, 0.0389, 0.4134], ["O", 0.1595, 0.0527, 0.634], ["Al", 0.6128, 0.7911, 0.519], ["O", 0.0341, 0.0196, 0.2274], ["Al", 0.9719, 0.4462, 0.151], ["O", 0.1208, 0.2626, 0.654], ["Al", 0.5394, 0.5401, 0.8783], ["Al", 0.038, 0.1256, 0.9637], ["Al", 0.386, 0.5028, 0.2039], ["Al", 0.259, 0.0859, 0.2916], ["Ga", 0.3892, 0.8697, 0.1158], ["Ga", 0.9967, 0.187, 0.2366], ["Ga", 0.1107, 0.1528, 0.5254], ["Al", 0.4722, 0.7467, 0.3262], ["O", 0.8921, 0.8163, 0.2269], ["Al", 0.6854, 0.4496, 0.1245], ["Ga", 0.8062, 0.4593, 0.9048], ["O", 0.8794, 0.931, 0.8642], ["Al", 0.2478, 0.6746, 0.276], ["O", 0.2075, 0.8352, 0.5841], ["O", 0.6098, 0.0966, 0.3949], ["Al", 0.5078, 0.3076, 0.0518], ["O", 0.986, 0.6041, 0.1607], ["O", 0.7881, 0.0589, 0.6687], ["Ga", 0.8595, 0.6231, 0.5235], ["O", 0.4998, 0.3984, 0.9125], ["Al", 0.284, 0.9491, 0.6675], ["Al", 0.1215, 0.6438, 0.0737], ["O", 0.7733, 0.7777, 0.5483], ["O", 0.5641, 0.1939, 0.6954], ["O", 0.5521, 0.7022, 0.6323], ["O", 0.2461, 0.4667, 0.5162], ["Al", 0.5526, 0.0771, 0.0156], ["Al", 0.9139, 0.02, 0.7456], ["O", 0.5076, 0.7697, 0.1653], ["O", 0.008, 0.6704, 0.5777], ["O", 0.7626, 0.3194, 0.8477], ["O", 0.9704, 0.4654, 0.5], ["O", 0.1738, 0.2017, 0.2308], ["O", 0.0601, 0.7665, 0.787], ["O", 0.1504, 0.5945, 0.9278], ["Al", 0.4748, 0.7281, 0.7702], ["Ga", 0.7629, 0.1467, 0.4004], ["O", 0.5438, 0.7076, 0.9085], ["O", 0.9536, 0.9149, 0.633], ["O", 0.6586, 0.5438, 0.989], ["O", 0.6157, 0.697, 0.3843], ["O", 0.9014, 0.5584, 0.8369], ["O", 0.8217, 0.1483, 0.2503], ["Ga", 0.63, 0.0439, 0.7122], ["O", 0.8748, 0.6409, 0.3637], ["Ga", 0.1058, 0.5506, 0.4992], ["Al", 0.5142, 0.1778, 0.2991], ["Ga", 0.3303, 0.9181, 0.8997], ["O", 0.6282, 0.9479, 0.574], ["Ga", 0.9343, 0.9405, 0.3173], ["O", 0.5154, 0.4481, 0.1356], ["O", 0.3154, 0.3917, 0.2801], ["Al", 0.2597, 0.5415, 0.825], ["O", 0.9506, 0.3525, 0.2696], ["O", 0.7131, 0.052, 0.0411], ["O", 0.2182, 0.9879, 0.8128], ["O", 0.99, 0.748, 0.0077], ["O", 0.7287, 0.5313, 0.5205], ["O", 0.3238, 0.178, 0.7794], ["O", 0.2788, 0.3919, 0.8107], ["Ga", 0.1892, 0.8803, 0.4292], ["O", 0.1297, 0.7637, 0.1894], ["Al", 0.0009, 0.7084, 0.2975], ["Al", 0.7415, 0.9314, 0.9393], ["Al", 0.8052, 0.9285, 0.5642], ["Al", 0.5996, 0.5501, 0.6115], ["O", 0.3987, 0.0978, 0.3573], ["O", 0.7441, 0.8013, 0.0117], ["O", 0.6189, 0.5009, 0.7491], ["Al", 0.9201, 0.3471, 0.4221], ["Al", 0.2278, 0.3267, 0.1659], ["O", 0.1126, 0.4026, 0.1025], ["Al", 0.4983, 0.011, 0.4653], ["O", 0.53, 0.1949, 0.9301], ["O", 0.1284, 0.6243, 0.3599], ["Al", 0.8624, 0.7301, 0.102], ["O", 0.3051, 0.8053, 0.3327], ["O", 0.396, 0.6011, 0.8015], ["O", 0.277, 0.9775, 0.1823], ["Al", 0.1608, 0.1411, 0.7685], ["Ga", 0.1361, 0.9137, 0.129], ["O", 0.34, 0.3048, 0.0514], ["Al", 0.6281, 0.7022, 0.0434], ["O", 0.4494, 0.9662, 0.004], ["O", 0.938, 0.186, 0.0691], ["Ga", 0.6067, 0.2974, 0.8244], ["O", 0.162, 0.2024, 0.9256], ["O", 0.27, 0.824, 0.0123], ["Ga", 0.223, 0.381, 0.6519], ["O", 0.3912, 0.8564, 0.7553], ["Al", 0.7808, 0.1788, 0.1041], ["O", 0.0675, 0.9731, 0.9955], ["O", 0.4933, 0.8638, 0.4311], ["O", 0.6763, 0.2967, 0.0904], ["Al", 0.646, 0.41, 0.4153], ["O", 0.7678, 0.3029, 0.4471], ["O", 0.1482, 0.542, 0.7126], ["Al", 0.7321, 0.6221, 0.3074], ["Al", 0.0123, 0.8555, 0.9102], ["O", 0.699, 0.475, 0.2843], ["O", 0.7329, 0.6572, 0.1595], ["O", 0.0353, 0.8368, 0.3989], ["Ga", 0.3883, 0.3917, 0.4426], ["O", 0.3572, 0.2876, 0.5649], ["O", 0.6252, 0.9715, 0.8478], ["O", 0.5192, 0.471, 0.5077], ["O", 0.3991, 0.611, 0.314], ["O", 0.0023, 0.1167, 0.8131], ["Al", 0.0607, 0.7997, 0.636]]}, "run_times": ["r²SCAN and HSE06 on the channel in our DFT code, 2 runs (3 to 12 atoms): 24 to 45 s each on 16 vCPUs (AMD EPYC, Intel Xeon).", "melt and quench of the film with PET-MAD, 16 runs (162 atoms): 1,930 to 3,237 s each on 4 vCPUs (AMD EPYC).", "relaxation of the sheet on the film with PET-MAD and D3, 16 runs (198 atoms): 364 to 980 s each on 4 vCPUs (AMD EPYC).", "r²SCAN+rVV10 relaxation of the stack in our DFT code, 16 runs (198 atoms): 70 to 210 s each on 16 vCPUs (AMD EPYC, Intel Xeon).", "melt, quench and vibrations of the glass with PET-MAD, on its energy's gradient, 6 runs (125 atoms): 5,572 to 5,765 s each on 4 vCPUs (AMD EPYC).", "r²SCAN relaxation of the glass in our DFT code, 6 runs (125 atoms): 160 to 303 s each on 16 vCPUs (AMD EPYC, Intel Xeon).", "levels of the glass in our DFT code, once with HSE06 and twice with dielectric-dependent PBE0, 6 runs (125 atoms): 225 to 389 s each on 16 vCPUs (AMD EPYC, Intel Xeon)."]}